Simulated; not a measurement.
{"formula": "KSm2Sb3Se8", "space_group": "Pnma", "property": "orbital make-up of the electronic states", "method": {"name": "r²SCAN+rVV10, with Löwdin's projections of the states", "program": "our DFT code", "known_error": "In our tests on 61 crystals, our DFT code and VASP agreed within 0.05 eV on a centre and 1 point on a share nine times in ten, but another choice of orbitals often changes a share by 10 to 60% of itself, and typically moves a centre by 0.1 eV, or by 0.3 for an early metal's d and 0.7 for a metal's p."}, "notes": ["Our DFT code projects the states on free atoms' orbitals, made orthogonal by Löwdin's method, and our own script averages over energy, so counts and shares are approximate.", "A shell's centre is the mean energy of the middle 80% of its filled states, over all its element's atoms, and its marks are the means around their 10% and 90% points. Its count includes its share of the bonds, so a formally empty shell has one too.", "Energies are from the valence-band top, and states are counted down to −17 eV. A shell may have gaps between its marks, so its centre is a mean and needn't be a level. Weight in a distant band can pull a mark far out, and the centre too.", "The shares of the highest filled and the lowest empty state are means over any states that are degenerate with them. Those within 0.3 eV can differ, since a flatter band nearby can outweigh that state.", "The rest of the states lies in shells that aren't named, such as most elements' outer s, or in no orbital, as between the atoms. Most metals' empty p shells aren't projected on, so their neighbours' counts and shares take in part of that weight.", "The d shell of Sm is wide enough to take in part of the neighbours' states, so its weight in the filled states can be too high.", "These states are calculated without spin–orbit coupling, which would split Sb 5p and Se 4p.", "The remaining notes are on the crystal's structure and ground state.", "Sm is calculated as trivalent, with its 4f electrons held in the core, so their moment and levels are left out. Its PAW file is pslibrary's, regenerated with an added f projector that was set by agreement with VASP.", "Sm's empty 4f level may really lie below the conduction band, and narrow the gap.", "Without spin–orbit coupling, a narrow gap in r²SCAN+rVV10 of a compound of Sb, Te, Hg or Tl can be too wide as well as too narrow.", "The ground state's values with spin–orbit coupling are our DFT code's without it, plus the changes that VASP finds in r²SCAN, since our DFT code can't add it with our PAW files that hold 4f electrons in the core."], "structure": {"cell": {"a": 16.854, "b": 4.092, "c": 22.022}, "sites": [["K", "4c", 0.2016, 0.25, 0.2424], ["Sm", "4c", 0.0376, 0.25, 0.4095], ["Sm", "4c", 0.2917, 0.25, 0.0445], ["Sb", "4c", 0.0369, 0.25, 0.7428], ["Sb", "4c", 0.3544, 0.25, 0.3982], ["Sb", "4c", 0.4255, 0.25, 0.5849], ["Se", "4c", 0.0284, 0.25, 0.1701], ["Se", "4c", 0.0734, 0.25, 0.5427], ["Se", "4c", 0.1175, 0.25, 0.0005], ["Se", "4c", 0.1831, 0.25, 0.8219], ["Se", "4c", 0.211, 0.25, 0.446], ["Se", "4c", 0.2801, 0.25, 0.625], ["Se", "4c", 0.3949, 0.25, 0.1768], ["Se", "4c", 0.4061, 0.25, 0.8286]], "relaxed_in": "r²SCAN+rVV10", "starting_structure": "a calculated one from the Materials Project"}, "values": {"filled_shells": {"K 3p": {"electrons_per_atom": 6.0, "centre_eV": -13.62, "lower_mark_eV": -13.9, "upper_mark_eV": -13.2}, "Sm 5d": {"electrons_per_atom": 1.9, "centre_eV": null, "lower_mark_eV": null, "upper_mark_eV": -1.3}, "Sb 5s": {"electrons_per_atom": 1.9, "centre_eV": -8.44, "lower_mark_eV": -12.9, "upper_mark_eV": -1.3}, "Sb 5p": {"electrons_per_atom": 2.5, "centre_eV": null, "lower_mark_eV": null, "upper_mark_eV": -1.7}, "Se 4p": {"electrons_per_atom": 4.6, "centre_eV": -2.5, "lower_mark_eV": -4.9, "upper_mark_eV": -0.9}}, "shares_within_0.3_eV_of_the_valence_band_top_percent": {"Se 4p": 72, "Sb 5s": 15, "Sb 5p": 6, "Sm 5d": 4, "the rest": 3}, "shares_within_0.3_eV_of_the_conduction_band_bottom_percent": {"Sb 5p": 54, "Se 4p": 17, "Sm 5d": 12, "Sb 5s": 3, "the rest": 15}, "shares_of_the_highest_filled_state_percent": {"Se 4p": 70, "Sb 5s": 17, "Sb 5p": 6, "Sm 5d": 4, "the rest": 3}, "shares_of_the_lowest_empty_state_percent": {"Sb 5p": 53, "Sm 5d": 17, "Se 4p": 11, "Sb 5s": 3, "the rest": 16}}, "ground_state": {"method": "r²SCAN+rVV10", "program": "our DFT code", "energy_above_hull_meV_per_atom": 0, "magnetic_order_without_4f_moments": "none"}, "notes_on_the_results": {"notes": ["Part of Sm 5d lies far down, among the s bands, which pull its lower mark down to −11.2 eV, and can pull its centre too, which comes out at −3.35 eV, so neither is given as a value.", "Part of Sb 5p lies far down, among the s bands, which pull its lower mark down to −10.9 eV, and can pull its centre too, which comes out at −4.16 eV, so neither is given as a value.", "The highest energy at which K 3p holds most of the states is −13.50 eV, with no empty range between that and the next filled states."]}, "run_times": {"this_property": ["Our DFT code, r²SCAN+rVV10 single point with density of states (56 atoms, 63 k-points, 168-point k-mesh for the density of states): 23 min on 16 vCPUs (Intel Xeon)."]}}